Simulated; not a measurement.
{"formula": "NiRh4Zn", "space_group": "C2/m", "property": "electric field gradients and quadrupole couplings", "method": {"name": "r²SCAN", "program": "our DFT code", "known_error": "In our tests on 74 crystals, none a known magnet or with a U, 83 quadrupole couplings lay typically 10% from the measured ones, but small ones can be far off, and in four salts with nearly degenerate d orbitals Fe's Mössbauer splittings were mostly 1.6 to 3 times too large."}, "notes": ["The gradients are for atoms at rest. Vzz is the tensor's principal value of largest size. A coupling is the size of eQVzz/h, for the isotope's tabulated quadrupole moment Q (Stone, IAEA, INDC(NDS)-0833, 2021). A site's number counts its element's sites in the structure's order.", "The gradient at Ni is less sure than the known error says. In our repeats of gradients over 0.3 × 10²¹ V/m² that passed our other checks, our DFT code's and VASP's sizes differed by over a quarter at 17 of 48 sites of Ni and 12 of 44 of Ir, against 4% of all others.", "The gradients are those of the magnetic state, whose order, uneven filling of the orbitals or slight distortion can give a site a gradient or an asymmetry that the structure's symmetry forbids. Where it makes a site's atoms differ, the largest is given. An NQR line leaves out the hyperfine field of that order, which would split it.", "The remaining notes are on the crystal's structure and ground state.", "r²SCAN can give a metal moments that are too large, or that the real one lacks, and can choose the wrong order."], "caution": "Some of these results are doubtful; see the notes after them.", "structure": {"cell": {"a": 4.59, "b": 7.928, "c": 4.588, "beta": 108.26}, "sites": [["Ni", "2a", 0, 0, 0], ["Rh", "4g", 0, 0.334, 0], ["Rh", "4h", 0, 0.1639, 0.5], ["Zn", "2d", 0, 0.5, 0.5]], "relaxed_in": "r²SCAN", "starting_structure": "a calculated one from the Alexandria database"}, "values": {"sites": {"Ni": {"Vzz_1e21_V_per_m2": -0.95, "asymmetry": 0.42, "isotope": "61Ni", "quadrupole_coupling_size_MHz": 3.73, "highest_NQR_line_MHz": 1.92}, "Rh1": {"Vzz_1e21_V_per_m2": -2.1, "asymmetry": 0.35}, "Rh2": {"Vzz_1e21_V_per_m2": 1.73, "asymmetry": 0.91}, "Zn": {"Vzz_1e21_V_per_m2": -1.42, "asymmetry": 0.89, "Vzz_axis": "at 43° to its shortest bond (to Rh)", "isotope": "67Zn", "quadrupole_coupling_size_MHz": 4.18, "highest_NQR_line_MHz": 1.12}}}, "ground_state": {"method": "r²SCAN", "program": "our DFT code", "energy_above_hull_meV_per_atom": 72, "magnetic_order": "ferromagnetic"}, "notes_on_the_results": {"notes": ["At Ni, Rh1 and Rh2, a coarser mesh of k-points may change the gradient by up to a quarter, or by 0.04 × 10²¹ V/m² where it is small.", "Where the asymmetry is near 1, Vzz's sign and axis say little."]}, "run_times": {"this_property": ["Our DFT code, r²SCAN single point with electric field gradients, 2 runs (6 atoms, spin-polarised): 76 s (2,304 k-points) and 2.9 min (5,184 k-points) on 16 vCPUs (AMD EPYC)."]}}